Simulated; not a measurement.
{"formula": "Ag4AuBi", "space_group": "Pmma", "property": "band gap", "method": {"name": "HSE06, without phonons or spin–orbit coupling, but for the values that name the coupling", "program": "dft", "known_error": "In our tests HSE06 closed several narrow gaps, of up to 0.3 eV, and an optical one of 0.75 eV. A zero can also be false where the real crystal has a lower symmetry."}, "values": {"band_gap_eV": 0.0, "band_gap_with_spin_orbit_eV": 0.0}, "structure": {"cell": {"a": 7.915, "b": 4.259, "c": 7.235}, "sites": [["Ag", "2a", 0, 0, 0], ["Ag", "2f", 0.25, 0.5, 0.0186], ["Ag", "4j", 0.0218, 0.5, 0.7014], ["Au", "2e", 0.25, 0, 0.7323], ["Bi", "2e", 0.25, 0, 0.3386]], "relaxed_in": "r²SCAN", "starting_structure": "a calculated one from the Alexandria database"}, "ground_state": {"method": "r²SCAN", "program": "dft", "energy_above_hull_meV_per_atom": 99, "band_gap_eV": 0.0, "band_gap_with_spin_orbit_eV": 0.0, "magnetic_order": "none"}, "notes_on_the_results": {"notes": ["When HSE06 is made self-consistent with spin–orbit coupling, there is still no gap."]}, "run_times": {"this_property": ["HSE06 single point with band energies (12 atoms, 72 k-points, bands at 6 k-points): 58 s on 16 vCPUs (Intel Xeon).", "r²SCAN+SOC single point with band energies (12 atoms, 108 k-points, with a search for the band edges over many further k-points): 29 s on 16 vCPUs (Intel Xeon).", "HSE06+SOC single point with band energies (12 atoms, 72 k-points, bands at 4 k-points): 5.2 min on 32 vCPUs (Intel Xeon).", "Together these used 3.2 vCPU-hours."]}}